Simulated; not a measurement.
{"formula": "SiS2", "space_group": "I-42d", "property": "spin–orbit splittings at the band edges", "method": {"name": "r²SCAN with spin–orbit coupling", "program": "dft", "known_error": "In our tests on 11 semiconductors with no atom heavier than tellurium, r²SCAN's split-off energies were typically 5% under the measured ones (in Carrier and Wei, arXiv:cond-mat/0403409), while its gaps are usually too narrow, and its spin splittings have had only one test against measurement (Sakano et al., arXiv:1205.3005)."}, "notes": ["The bands, and so the gap, were made self-consistent with spin–orbit coupling, with no atom moved.", "Coordinates of k are in the reciprocal axes of the conventional cell.", "The remaining notes are on the crystal's structure and ground state.", "The measured crystal that matches it was made under high pressure, and may be only metastable at normal pressure.", "A real form can lie above another if it is made at high pressure or temperature. DFT can also misrank two forms, as r²SCAN puts rutile above anatase, and hcp Co above bcc.", "The gap in r²SCAN is typically 20 to 30% too narrow, by our tests."], "caution": "The crystal's structure or ground state is in some doubt; see the notes after the results.", "values": {"r²SCAN_gap_without_the_coupling_eV": 3.53, "r²SCAN_gap_with_the_coupling_eV": 3.53, "valence_top_at": "near k = (0.68, 0, 0)", "conduction_bottom_at": "Γ", "valence_spin_splitting_meV": 14, "conduction_spin_splitting_meV": 0, "conduction_spin_splitting_coefficient_α_eV_Å": "under 0.05"}, "structure": {"cell": {"a": 5.553, "c": 8.698}, "sites": [["Si", "4a", 0, 0, 0], ["S", "8d", 0.2177, 0.25, 0.125]], "relaxed_in": "r²SCAN", "starting_structure": "a measured one from the Crystallography Open Database"}, "ground_state": {"method": "r²SCAN", "program": "dft", "energy_above_hull_meV_per_atom": 22, "magnetic_order": "none"}, "notes_on_the_results": {"notes": ["Without the coupling, neither edge is a threefold level that lies clear of the other bands, so no split-off energy is given.", "Spins at the valence edge: the band's two branches lie 14 meV apart. The edge is a valley away from the k-points at which time reversal makes them meet, so it has no Rashba coefficient. Of such points the band comes nearest to the edge at Γ, 169 meV lower, near which its branches part by 2αk, with α of 0.08 eV Å across [0 0 1] and next to nothing along it.", "Spins at the conduction edge: the band's two branches lie within 1 meV of each other. Near Γ they have no splitting that is linear in k, or one with a coefficient under 0.05 eV Å.", "The remaining notes are on the crystal's structure and ground state.", "The crystal lies 22 meV per atom above another structure of this formula, one built by analogy with a form of GeS₂, in space group P2_1/c, whose strongest bonds, judged by their lengths, form layers."]}, "run_times": {"this_property": ["r²SCAN+SOC single point with band energies (6 atoms, 75 k-points, with a search for the band edges): 18 s on 16 vCPUs (Intel Xeon)."]}}